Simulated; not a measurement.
{"formula": "PdRuBr6", "space_group": "C2/m", "property": "relaxed structure and formation energy", "method": {"name": "r²SCAN+rVV10", "program": "dft", "known_error": "On crystals of molecules or chains in our tests, it missed measured formation enthalpies by 0.07 eV per atom and volumes by 3% on average. Its competing phases and elements may have used any of our builds. Put on one zero, their energies agreed within 0.13 meV per atom in nine of ten, but about one magnetic run in fifty ended in another state."}, "notes": ["The hull is built from a list of measured and predicted phases of these elements, in the same method. Most of those were relaxed by a learned potential and then loosely by DFT, which in a few left the potential's cell as it was.", "In our tests the cohesive energies of 22 transition metals missed by 0.4 eV per atom on average, and a compound carries its elements' errors in proportion.", "A label such as Br1 counts that element's sites, in the structure's order.", "The formation energy is relative to fcc Pd (ferromagnetic in r²SCAN+rVV10, unlike the real metal; the moments lower that metal by about 10 meV per Pd atom), hcp Ru and solid Br₂.", "Our list of phases has no other structure of this formula, so none was compared.", "Its gap is called direct or indirect in the zone of the magnetic cell, which is twice as large as the crystal's primitive cell and folds its bands.", "Without a U, the gap in r²SCAN+rVV10 of a compound with moments on an open d shell can be several times too narrow.", "The calculation leaves out spin–orbit coupling, which is strong on Ru, and can change or remove the moments, and with them the order and any gap.", "r²SCAN+rVV10 can choose the wrong magnetic order, or give one to a crystal that really has none."], "structure": {"cell": {"a": 6.646, "b": 10.744, "c": 6.682, "beta": 114.15}, "sites": [["Pd", "2a", 0, 0, 0], ["Ru", "2d", 0, 0.5, 0.5], ["Br", "4i", 0.2851, 0, 0.7179], ["Br", "8j", 0.2408, 0.1588, 0.2447]], "relaxed_in": "r²SCAN+rVV10", "before_relaxation": {"source": "a calculated one from the Alexandria database", "space_group": "C2/m", "cell": {"a": 7.219, "b": 11.372, "c": 7.291, "beta": 118.87}, "sites": [["Pd", "2a", 0, 0, 0], ["Ru", "2d", 0, 0.5, 0.5], ["Br", "4i", 0.3066, 0, 0.6958], ["Br", "8j", 0.2394, 0.1492, 0.2441]]}}, "values": {"formation_energy_eV_per_atom": -0.362, "energy_above_hull_meV_per_atom": 16, "cohesive_energy_eV_per_atom": 2.87, "band_gap_eV": 0.52, "gap_is_direct": false, "least_direct_gap_eV": 0.62, "density_g_per_cm3": 5.24, "volume_Å3_per_atom": 27.21, "magnetic_order": "antiferromagnetic", "kind_of_order_is_decided_in_this_method": true, "net_moment_μB_per_formula_unit": 0.0, "dimensions_of_bonding": 1, "is_polar": false, "nearest_neighbours_Å": {"Ru–Br": 2.42, "Pd–Br": 2.45}, "neighbours": {"Pd": "6 Br (4 at 2.45 and 2 at 3.17 Å) [PdBr₄ square]", "Ru": "6 Br (2 at 2.42 and 4 at 2.53 Å) [RuBr₆ octahedron, angles 85 to 95°]", "Br1": "1 Ru at 2.42 Å and 1 Pd at 3.17 Å (Ru–Br–Pd 180°)", "Br2": "1 Pd at 2.45 Å and 1 Ru at 2.53 Å (Pd–Br–Ru 93°)"}, "shortest_distances_of_other_pairs_Å": {"Pd–Ru": 3.62}, "lowest_mixture_of_other_formulas": [{"formula": "PdBr3", "space_group": "C2/c", "share_of_atoms": 0.5, "formation_energy_eV_per_atom": -0.351, "structure_is_by_analogy": true}, {"formula": "RuBr3", "space_group": "Pmmn", "share_of_atoms": 0.5, "formation_energy_eV_per_atom": -0.405, "structure_is_from": "the Materials Project"}], "energy_above_that_mixture_meV_per_atom": 16}, "notes_on_the_results": {"notes": ["DFT reaches this structure both by itself and after a learned potential has taken the relaxation's first steps. No distortion of lower symmetry was looked for, except any that an order of spins or orbitals brings, so the crystal may be unstable against one.", "Through its 6 Br, Pd shares edges with 2 Ru, and corners with 2 Ru. Through its 6 Br, Ru shares edges with 2 Pd, and corners with 2 Pd.", "The strongest bonds, judged by their lengths, form chains, and the shortest contact between those is Pd–Br at 3.17 Å."]}, "run_times": {"relaxation_and_ground_state": ["The learned potential PET-MAD, first guess at the structure, which DFT may not use (8 atoms): 11 s on 4 vCPUs (AMD EPYC).", "r²SCAN+rVV10 single point, 6 runs (8 atoms): from 9 s (63 k-points, light settings) to 15 s (84 k-points, spin-polarised, light settings) on 4 vCPUs (Intel Xeon), summing to 73 s.", "r²SCAN+rVV10 single point, 12 runs (spin-polarised): from 6 s (8 atoms, 90 k-points, light settings) to 24 s (16 atoms, 42 k-points, light settings) on 16 vCPUs (Intel Xeon), summing to 2.4 min.", "r²SCAN+rVV10 relaxation, 5 runs (spin-polarised): from 6 s (8 atoms, 42 k-points, 2 steps) to 39 s (16 atoms, 90 k-points, 4 steps) on 16 vCPUs, summing to 2.0 min.", "r²SCAN+rVV10 single point with band energies, 4 runs (16 atoms, 90 k-points, spin-polarised): from 26 s (bands at 51 k-points) to 55 s (bands at 101 k-points) on 16 vCPUs (Intel Xeon), summing to 2.9 min.", "Together these used 2.0 vCPU-hours."]}}